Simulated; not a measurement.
{"formula": "SrV2F12", "space_group": "P-4m2", "property": "dielectric response", "method": {"name": "r²SCAN perturbation theory for the field, and r²SCAN+rVV10 finite displacements for the vibrations, at 0 K", "program": "dft"}, "notes": ["The indices and the reflectance, at normal incidence, hold well below the gap and above the vibrations, and the polarisability is by Clausius and Mossotti's relation. A single permittivity is a mean over directions, and the single index and the reflectance follow from the mean electronic permittivity. The principal indices are listed lowest first, and the birefringence is their spread.", "Tensors have x along a and y in the plane of a and b, and a Born tensor is that of the atom at its site's listed position, with a row for each direction of the field. An element's sites are numbered in the structure's order.", "The listed frequencies are harmonic, at Γ and transverse, with each degenerate set given once, and a negative one is imaginary. Stability away from Γ wasn't calculated.", "The remaining notes are on the crystal's structure and ground state.", "The gap of a halide in r²SCAN+rVV10 is typically 25 to 35% too narrow, by our tests."], "caution": "The crystal's structure or ground state is in some doubt; see the notes after the results.", "values": {"static_permittivity": null, "electronic_permittivity": 2.32, "ionic_permittivity": null, "refractive_index": 1.52, "principal_refractive_indices": [1.514, 1.527, 1.527], "birefringence": 0.014, "reflectance_below_the_gap": 0.043, "electronic_polarisability_Å3_per_formula_unit": 16.0, "static_permittivity_tensor": null, "electronic_permittivity_tensor": [[2.33, 0, 0], [0, 2.33, 0], [0, 0, 2.29]], "born_charges_e": [{"site": "Sr", "mean": 2.44, "tensor": [[2.45, 0, 0], [0, 2.45, 0], [0, 0, 2.43]]}, {"site": "V", "mean": 4.36, "tensor": [[4.08, 0, 0], [0, 4.72, 0], [0, 0, 4.29]]}, {"site": "F1", "mean": -1.06, "tensor": [[-0.52, 0, 0], [0, -1.06, 0], [0, 0, -1.59]]}, {"site": "F2", "mean": -0.82, "tensor": [[-0.35, 0, 0], [0, -0.39, 0], [0, 0, -1.71]]}, {"site": "F3", "mean": -0.93, "tensor": [[-0.96, 0.55, 0.1], [0.54, -1.27, -0.26], [-0.02, -0.12, -0.55]]}], "infrared_active_frequencies_cm-1": [-32, 45, 82, 120, 149, 156, 188, 285, 302, 307, 334, 360, 365, 471, 678, 685, 698, 768], "permittivity_that_each_adds": null, "other_optical_frequencies_cm-1": [-52, -49, 100, 168, 173, 325, 366, 450, 551, 551, 681, 790], "highest_polar_longitudinal_frequency_cm-1": 825}, "structure": {"cell": {"a": 5.224, "c": 8.033}, "sites": [["Sr", "1a", 0, 0, 0], ["V", "2g", 0, 0.5, 0.2717], ["F", "2g", 0, 0.5, 0.033], ["F", "2g", 0, 0.5, 0.4843], ["F", "8l", 0.2343, 0.2582, 0.2469]], "relaxed_in": "r²SCAN+rVV10", "starting_structure": "a calculated one, made by putting other elements into a structure from the Materials Project or the Crystallography Open Database and relaxing it with the learned potential PET-OMat"}, "ground_state": {"method": "r²SCAN+rVV10", "program": "dft", "energy_above_hull_meV_per_atom": 55, "magnetic_order": "none"}, "notes_on_the_results": {"notes": ["The static permittivity is too unsure to count as a result. A vibration at Γ is imaginary, at 52i cm⁻¹, so in r²SCAN+rVV10 the crystal would distort, unless zero-point motion or heat holds it. The ions' response holds only at a minimum. Moving the atoms along the vibration at 52i cm⁻¹ would lower the space group to P-4. From the electrons and the real vibrations alone, the static permittivity would be 5.60 in the plane of a and b and 4.24 along c, with a mean of 5.15.", "The lowest optical vibration's kinetic energy is 100% F, and the highest one's 66% F and 34% V.", "By site, the lowest vibration's kinetic energy is 100% F3.", "The remaining notes are on the crystal's structure and ground state.", "The crystal lies 55 meV per atom above another structure of this formula, one built by analogy with a form of MgCr₂F₁₂, in space group P-1."], "on_the_method": {"known_error": "In our tests against measurements, in r²SCAN, electronic permittivities under 5, in transition metals' compounds, were typically 10% off (4 crystals)."}}, "run_times": {"this_property": ["r²SCAN+rVV10 finite-difference Γ-point phonons with their ground state (15 atoms, 36 k-points): 36 s on 16 vCPUs (AMD EPYC).", "r²SCAN DFPT permittivity and Born charges with their ground state (15 atoms, 36 k-points, further k-points of its own for the field's response): 30 s on 4 vCPUs (AMD EPYC).", "Together these used 12 vCPU-minutes."]}}